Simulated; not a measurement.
{"formula": "Na3PtH4", "space_group": "Cmcm", "property": "lattice thermal conductivity", "of": {"temperature_K": 600}, "method": {"name": "the phonons' Boltzmann equation with three-phonon, four-phonon and isotope scattering but none by electrons, and wave-like tunnelling between branches, on forces from r²SCAN", "program": "The DFT code, phono3py 4.13 and FourPhonon 1.3, with our own scripts for the force constants", "known_error": "In our tests near 300 K, some in PBEsol, crystals that were too anharmonic for this method or had imaginary modes came out at 0.3 to 4 times the measured value."}, "notes": ["The crystal is taken as perfectly ordered, and any mixing of its elements on one kind of site, as in a solid solution, would usually lower the conductivity, and greatly if their masses differ widely.", "In r²SCAN the crystal has no gap, or one of under 0.1 eV. Heat that electrons carry, which is most of a good metal's, is left out, and so is their scattering of phonons. In our test, InAs, InSb and black phosphorus, whose calculated gaps are under 0.1 eV, came within 13% of their measured conductivities. Cu, TiC and θ-TaN came within 15% of the lattice's part in published calculations that have that scattering, but W was 4 times as high. Al was about 2 to 3.5 times as high as published even without it. TiN, HfN, TaC and NbC, which were checked for their high values, were 4 to 9 times as high as published lattice parts.", "An element's sites are numbered in the order in which the structure lists them.", "The supercells' electrons are smeared by 0.2 eV, which weakens any anomaly that comes from the Fermi surface.", "Wavevectors q are in the reciprocal axes of the conventional cell.", "The values leave out spin–orbit coupling."], "caution": "Some of these results are doubtful; see the notes after them.", "values": {"conductivity_W_per_m_K": null}, "structure": {"cell": {"a": 4.85, "b": 9.711, "c": 9.616}, "sites": [["Na", "4c", 0, 0.0229, 0.25], ["Na", "8f", 0, 0.3247, 0.0813], ["Pt", "4c", 0, 0.6985, 0.25], ["H", "8f", 0, 0.183, 0.6264], ["H", "8f", 0, 0.4255, 0.6332]], "relaxed_in": "r²SCAN", "starting_structure": "a guess, made by putting other elements into another crystal's structure, and relaxing or resizing it with learned potentials"}, "ground_state": {"method": "r²SCAN", "program": "dft", "energy_above_hull_meV_per_atom": 5, "magnetic_order": "none"}, "notes_on_the_results": {"notes": ["The conductivity isn't settled, since in displacements as large as thermal motion's at 600 K the cubic forces are 36.9% of the harmonic ones, and we trust force constants of the lattice at rest only up to 30%. The fitted force constants give no imaginary phonon.", "Its phonons' widths are on average 83.5% of their frequencies, counting none as over 100%, where we trust this perturbation theory only up to 8%. Without four-phonon scattering, whose calculated rates are unsure once they are so high, the mean width would be 28.3%. The solution itself came to 0.82 W/(m K), as a mean over directions. That and the figures below may be far off, and count as no values. In our tests, crystals that were too anharmonic mostly came out at 0.4 to 0.9 times their measured conductivities, but CuI at 4 times. The force constants were fitted to the forces in 86 randomly displaced supercells, without the long-range forces of Born charges, which need a gap.", "By direction, the solution came to 0.08 W/(m K) along a, 1.20 along b and 1.19 along c.", "The heat capacity is 2.36 MJ/(m³ K). In displacements as large as classical thermal motion's, the cubic forces are 37% of the harmonic ones. The strongest bonds set that figure, which says little of a loosely held atom. Over all the modes, most of which carry little heat, the phonons' widths are on average 83.5% of their frequencies, and would be 28.3% without four-phonon scattering. Four-phonon collisions make 60% of the scattering of those that carry the heat.", "Half of the heat is carried by phonons below 35 cm⁻¹, and nine tenths below 93, in a spectrum that reaches 2046 and whose widest gap runs from 916 to 1656. Half is carried by free paths of over 1.2 nm, in modes that hold 0.34% of the heat capacity. Half is carried by phonons that are faster than 1.9 km/s, and half by those that live longer than 0.66 ps. These medians follow whichever modes still carry the heat, so more scattering can raise them. Those figures are of the mean over directions. In the worst one, half of the heat is carried by modes that hold 0.96% of the heat capacity, and the carriers' velocities have a median component that way of 1.3 km/s, and their lifetimes a median of 0.11 ps. In the best, those are 0.16%, 1.8 km/s and 0.68 ps.", "By frequency, in steps of 20 cm⁻¹ from zero, the shares of the heat are 17, 37, 22, 11, 3, 3, 2 and 1%, with 4% above 160. By branch, counted from the lowest at each wavevector, the first 6 carry 12, 22, 26, 6, 14 and 6%, and the other 42 together 14%.", "These are the 8 modes with the largest shares of the heat on this mesh of 450 wavevectors, each with its number of equivalent wavevectors, its frequency, speed and lifetime, and their joint share: branch 3 at q = (0, 1/5, 1/5), ×4, 31 cm⁻¹, 2.9 km/s, 2.4 ps, 9.7%; branch 2 at q = (0, 0, 1/5), ×2, 11 cm⁻¹, 1.6 km/s, 11 ps, 7.7%; branch 3 at q = (0, 1/5, 0), ×2, 25 cm⁻¹, 3.5 km/s, 2.1 ps, 7.2%; branch 2 at q = (0, 1/5, 0), ×2, 14 cm⁻¹, 2.0 km/s, 3.6 ps, 4.0%; branch 5 at q = (0, 1/5, 2/5), ×4, 51 cm⁻¹, 2.6 km/s, 1.3 ps, 3.4%; branch 3 at q = (0, 0, 1/5), ×2, 26 cm⁻¹, 3.5 km/s, 0.91 ps, 3.1%; branch 5 at q = (0, 0, 2/5), ×2, 50 cm⁻¹, 2.8 km/s, 1.6 ps, 2.5%; branch 1 at q = (0, 0, 1/5), ×2, 11 cm⁻¹, 1.6 km/s, 3.1 ps, 2.1%. The modes nearest Γ also stand for the longer waves that the mesh misses, so their shares, and those of the lowest frequencies, depend on the mesh. The four-phonon rates are sampled at random, so the lifetime and share of a mode that is scattered mostly that way can be far off.", "It would be 35% higher without four-phonon scattering, the same with one isotope of each element, and the same by relaxation times, which treat every collision as resisting the flow. Tunnelling between modes gives 94% of it, or 0.77 W/(m K), which is left out of the shares of the heat above. In grains of 100 nm, whose walls scatter every phonon, it is 0.82 W/(m K), or 100% as much. That includes 0.77 W/(m K) of tunnelling, which was calculated again with the walls' scattering added to the modes' widths. Of the heat in those grains, tunnelling aside, half is carried below 38 cm⁻¹ and nine tenths below 99, and the lowest three branches carry 58%. With tunnelling, the conductivity within such a grain is 0.08 W/(m K) along a, 1.20 along b and 1.18 along c. Tunnelling isn't calculated again for the mean values without four-phonon scattering and with one isotope of each element, but is held at 0.77 W/(m K).", "By the fitted force constants, the lowest optical mode at Γ is 38 cm⁻¹, moving the atoms mostly along a, with 87% of its kinetic energy on Pt and 10% on Na; and the lowest mode of the waves that double the cell, at q = (0, 0, 1/2), is 26 cm⁻¹, moving the atoms mostly along a, with 79% of its kinetic energy on Pt and 19% on Na (11% on Na2). Under 40 cm⁻¹ the fit can be off by tens of cm⁻¹, and can hide a weak instability. A mode can be low because its atoms are heavy, so these shares needn't show which atom is held most loosely.", "At 600 K its phonons are strongly damped. Heat then also shifts their frequencies, which is left out, and can change the value by a third or more. The widths and the four-phonon share may be too high, and the conductivity too low, since the crystal has stiff bonds, with phonons up to 2046 cm⁻¹, and where such bonds swing, as in a molecular ion, this method can overstate four-phonon scattering. Hydrogen's zero-point motion is large, and its effect on the force constants is left out. In our test, r²SCAN gave LiH 1.5 times its measured conductivity, and NaH 3 times a pressed pellet's.", "In its harmonic spectrum, by frozen waves, a mode at Γ or on the zone's boundary is too soft, beside the calculation's noise, to be sure of its frequency or that it's real."]}, "run_times": {"this_property": ["Drawing of randomly displaced supercells: 2 s on 4 vCPUs (AMD EPYC).", "r²SCAN single point, 90 runs: from 10 s (48 atoms, 30 k-points) to 94 s (80 atoms, 30 k-points) on 16 vCPUs, summing to 53 min.", "phono3py and FourPhonon, phonon Boltzmann transport with three-phonon scattering and randomly sampled four-phonon processes, after a fit of force constants to given forces (16 atoms, 450 three-phonon q-points): 2.5 min on 16 vCPUs (AMD EPYC).", "Together these used 15 vCPU-hours."]}}